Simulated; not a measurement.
{"material": "amorphous Zn₃₅In₂₆Si₂₆Hf₁₃ oxide", "nominal_atomic_percent": {"Hf": 5.16, "In": 10.32, "O": 60.32, "Si": 10.32, "Zn": 13.89}, "how_its_cells_were_made": "The learned potential PET-MAD-S 1.6 cooled 6 melts of about 97 atoms (starting temperature 3400 to 4300 K) at 76 to 94 K/ps, with its pressure corrected to DFT's, to 45% of their starting temperature, and then to 300 K in a few ps. VASP, in r²SCAN+rVV10 without spin, then relaxed each glass's atoms and volume at 0 K. Springs kept the hot anions from pairing. So fast a quench leaves more disorder than a real glass has, and the composition may really crystallise or unmix.", "cell": "Number 2 of 6. One cell's values scatter about the glass's.", "atoms_in_the_cell": {"Hf": 5, "In": 10, "O": 58, "Si": 10, "Zn": 13}, "structure": {"method": "A learned potential's quench, last relaxed in r²SCAN+rVV10 by our DFT code.", "cubic_cell_side_angstrom": 10.708, "positions_angstrom": {"Hf": [[5.51, 7.02, 10.16], [0.39, 3.04, 10.31], [7.18, 6.08, 5.4], [10.27, 4.72, 5.47], [8.26, 3.26, 8.17]], "In": [[10.07, 7.82, 6.34], [0.44, 10.34, 0.81], [7.44, 2.51, 4.86], [4.02, 2.73, 1.21], [5.85, 10.33, 9.76], [2.93, 1.13, 9.48], [7.27, 4.28, 2.14], [7.85, 8.76, 1.39], [9.84, 2.1, 2.6], [2.47, 7.04, 7.2]], "O": [[6.91, 7.6, 6.66], [9.81, 6.57, 10.0], [9.59, 8.23, 2.59], [1.2, 2.43, 3.36], [2.09, 9.97, 1.98], [1.74, 2.57, 8.57], [4.11, 6.64, 3.02], [4.89, 9.17, 3.0], [5.71, 9.65, 7.67], [5.29, 4.21, 1.88], [10.07, 9.46, 5.01], [0.58, 5.12, 3.67], [0.75, 0.6, 7.09], [3.95, 3.55, 5.24], [10.29, 0.06, 2.81], [10.03, 2.37, 8.46], [4.2, 3.29, 9.8], [6.21, 7.41, 1.46], [6.77, 4.37, 4.19], [9.13, 4.05, 10.01], [6.56, 7.22, 3.92], [1.09, 6.77, 1.04], [6.79, 2.66, 9.48], [9.99, 1.49, 0.48], [4.82, 1.31, 8.21], [9.29, 3.21, 4.3], [3.17, 5.06, 7.4], [2.81, 0.2, 4.82], [8.66, 5.66, 1.45], [5.99, 0.99, 4.88], [0.13, 3.86, 1.52], [0.58, 6.1, 6.55], [7.85, 9.9, 3.38], [4.84, 7.18, 8.26], [7.91, 0.14, 9.2], [1.35, 8.69, 6.63], [9.54, 8.92, 8.09], [3.93, 5.97, 10.62], [9.13, 6.47, 4.97], [2.75, 4.34, 2.31], [2.02, 2.21, 0.48], [4.16, 8.2, 6.08], [7.32, 8.42, 9.81], [1.17, 4.92, 9.85], [1.5, 7.43, 9.1], [7.15, 5.71, 9.96], [4.62, 8.8, 10.48], [5.17, 5.69, 5.77], [1.55, 10.36, 9.76], [6.81, 10.57, 1.02], [7.65, 1.9, 6.85], [4.28, 1.42, 2.81], [4.4, 0.75, 0.16], [7.78, 2.27, 2.11], [8.45, 4.61, 6.7], [9.48, 9.35, 0.02], [0.54, 3.21, 6.28], [5.48, 3.77, 7.51]], "Si": [[9.42, 9.57, 3.54], [0.74, 6.49, 10.16], [0.62, 2.14, 7.45], [5.45, 8.14, 7.11], [5.41, 7.6, 2.88], [8.65, 5.54, 10.5], [5.33, 2.75, 8.79], [4.4, 4.5, 6.49], [1.25, 3.93, 2.72], [8.59, 9.35, 9.33]], "Zn": [[6.29, 0.52, 6.8], [6.11, 0.29, 2.86], [3.75, 9.77, 1.13], [1.12, 10.31, 5.51], [2.31, 0.87, 2.97], [3.06, 4.8, 9.33], [4.13, 1.72, 4.76], [8.02, 1.25, 0.3], [3.89, 9.38, 4.64], [2.92, 6.19, 1.53], [4.56, 4.75, 3.65], [0.79, 9.47, 8.33], [10.33, 6.43, 2.4]]}}, "density": {"method": "The volume that VASP's r²SCAN+rVV10 gave after the learned potential's quench.", "known_error": "It was 4% from the measured density (root mean square) in 45 oxide glasses and dense films.", "g_per_cm3": 5.54}, "thermal_conductivity": {"method": "Calculated by the harmonic theory of Allen and Feldman, in r²SCAN+rVV10 without spin, by our plane-wave PAW DFT code. That relaxed the cell's atoms again at its volume, to 0.003 eV/Å, and found its force constants by perturbation theory, at 500 eV and Γ. They were interpolated to 4×4×4 wavevectors, with the long-ranged forces of the Born charges. A mode's diffusivity sums its couplings to the others by the heat flux, and we gave that sum's delta function a Gaussian's standard deviation of 1.2 meV, which is four spacings of the lower half of the modes. The modes have Bose–Einstein statistics, and the structure is frozen at every temperature. Anharmonicity, the long free paths of sound waves, any electrons' heat and a film's interfaces are left out.", "known_error": "It usually reads low, and it failed its check on films. For about 55 bulk oxide glasses at room temperature, it gave a median 0.8 of the measured value, and 0.65 to 1.1 for eight in ten. About a quarter of those were measured as diffusivities, which we multiplied by our own heat capacities. For 19 oxide and nitride films the median was 0.8 too, but that range was 0.5 to 1.6, and it predicted the changes between one laboratory's films no better than assuming none. In–Zn and In–Ga–Zn oxides read 0.45 to 0.75, and no oxide of Hf or Zr could be checked. Other temperatures are nearly unchecked, and the cold values can be much lower still, as Si₃N₄'s was at 100 K.", "at_300_k_w_per_m_k": 0.633, "along_x_y_and_z_at_300_k_w_per_m_k": [0.645, 0.607, 0.647], "by_temperature_w_per_m_k": {"100 K": 0.369, "150 K": 0.474, "200 K": 0.546, "250 K": 0.596, "300 K": 0.633, "400 K": 0.68, "500 K": 0.708, "600 K": 0.725}}, "dielectric_response": {"method": "Perturbation theory in r²SCAN+rVV10 by our DFT code, on a shifted 2×2×2 mesh, with the ions' part from the harmonic modes at Γ. One soft mode can dominate that part in a cell.", "known_error": "These weren't themselves checked against measurements. In 356 oxide cells both constants were a median 2% above those of a method in VASP, whose static constant erred by about 25% against measured oxides. That one was 1.6 to 1.8 times too high for five of nine films with much La or Zr, and only 0.4 to 0.6 of the four highest measured constants, those of Nb₂O₅, SrTa₂O₆, LaLuO₃ and a bismuth borate.", "electronic_dielectric_constant": 3.52, "static_dielectric_constant": 12.4, "mean_born_charges_e": {"Hf": 4.86, "In": 3.14, "O": -2.01, "Si": 3.26, "Zn": 2.16}}, "run_times": ["r²SCAN+rVV10 relaxation, perturbation theory with a field and Allen–Feldman sums in our DFT code (96 atoms): 510 s on 16 vCPUs (AMD EPYC)."]}